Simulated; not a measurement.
{"formula": "Sr2CdCl6", "space_group": "P2_1/c", "property": "Bader charges", "method": {"name": "r²SCAN+rVV10, with Bader's analysis of the density", "program": "our DFT code", "known_error": "In our tests on over 100 crystals, our DFT code's and VASP's mean charges of an element differed by 0.01 e in the median, and by about 0.3 e at most, in perchlorates, where our DFT code's match a calculation with all the electrons."}, "notes": ["A Bader charge is not an oxidation state: in a salt it's usually smaller, and in an alloy it also counts how the atoms share the space.", "Our own script averages the atoms' charges, and gives any maximum of the density on a bond between two like atoms of a non-metal or metalloid to those atoms.", "The remaining notes are on the crystal's structure and ground state.", "The gap of a halide in r²SCAN+rVV10 is typically 25 to 35% too narrow, by our tests."], "structure": {"cell": {"a": 6.498, "b": 7.645, "c": 11.239, "beta": 123.82}, "sites": [["Sr", "4e", 0.2861, 0.1114, 0.7454], ["Cd", "2a", 0, 0, 0], ["Cl", "4e", 0.1359, 0.0353, 0.2608], ["Cl", "4e", 0.2181, 0.6896, 0.0585], ["Cl", "4e", 0.3965, 0.17, 0.0608]], "relaxed_in": "r²SCAN+rVV10", "starting_structure": "a calculated one from the Alexandria database"}, "values": {"mean_charges_e": {"Sr": 1.65, "Cd": 1.18, "Cl": -0.75}, "mean_basin_volumes_Å3": {"Sr": 18.5, "Cd": 15.2, "Cl": 30.0}}, "ground_state": {"method": "r²SCAN+rVV10", "program": "our DFT code", "energy_above_hull_meV_per_atom": 16, "magnetic_order": "none"}, "run_times": {"this_property": ["Our DFT code, r²SCAN+rVV10 single point with Bader charges (18 atoms, 90 k-points): 22 s on 16 vCPUs (Intel Xeon)."]}}